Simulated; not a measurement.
{"film": "amorphous InGaZnO₄ of low density (4.75 g/cm³)", "defect": "an oxygen vacancy", "method": "Plane-wave PAW DFT in VASP 6.6.1, with the potentials In_d, Ga_d_GW, Zn, O and H, at 450 eV, in a periodic amorphous cell of about 72 metal atoms, made self-consistent at the one k-point (¼, ¼, ¼). Each run begins with a rough one in PBEsol, which in a charged cell gives a BRMIX warning, as it starts from neutral atoms. Every run is a single point at a structure that r²SCAN relaxed in our DFT code, in a cell that a learned potential had quenched. A defect's structure is a minimum from a search about one site. It needn't be the lowest there, nor its charge the stable one. The cell has one defect for about 100 O, and a uniform background cancels any charge. Its O are matched to the perfect film's by the least movement, which also names any vacant site, and a distance from the defect is from the nearest of that site and its H. r²SCAN and LAK are meta-GGAs, and HSE06 is a screened hybrid. A quadrupole coupling, as NMR sees it, is C_Q = eQV_zz/h, where V_zz is the largest principal value in size of the electric field gradient at the nucleus, with the atoms at rest and no spin. η is that tensor's asymmetry, from 0 to 1, and near 1 the sign of C_Q means little. Q is 2.85783 for ²H, −25.58 for ¹⁷O, 772 for ¹¹⁵In, 107 for ⁷¹Ga and 122 for ⁶⁷Zn, in mb (Pyykkö, Mol. Phys. 116, 1328, 2018), the last good to 8%. The cores are frozen, so their polarisation is left out. The atoms described are any H, any hydroxyl's O, the nearest metal to any H on metal and, where electrons are trapped, the nearby metal or pair of metals whose spheres gain most s electrons in r²SCAN. Beside an H, those must also match the metals that hold the electrons in our DFT code. If that leaves no O or no metal, the most changed one is added, which is that within 4 Å whose 1s level the defect moves most, up or down. In, Ga and Zn count as bonded to O within 2.65, 2.35 and 2.5 Å, and to H within 2.45, 2.2 and 2.25, and H to O within 1.3.", "film's_making": "The film is modelled by 8 cubic, periodic and stoichiometric cells of 168 atoms, with no surface and no hydrogen of their own. A learned potential cooled each from a melt, at 10 K/ps from 1,900 to 700 K, in a swollen box that it then released, which left it less dense, with wider voids. r²SCAN relaxed the cells to zero pressure, though a cube keeps a shear stress of about 1 GPa, and aged them: it put a vacancy (neutral, and +2) or a proton at each O, or a hydride beside each metal atom, relaxed, undid that and relaxed again, and kept any form that was over 0.04 eV lower with no O–O or metal–metal bond. A wider search can still find lower ones. A sputtered or ALD film isn't made so, and its structure may differ.", "known_errors": "Against PySCF's r²SCAN with all electrons in 11 small molecules, the gradients at In, Ga and Zn were on average 10 to 12% too small with the usual potentials, and 2 to 4% with semicore ones, which free the next s and p shells. With either they were about 4% too small at O, and 3% too large at H. In four cells of amorphous InGaZnO₄, semicore potentials raised In's by 10%, Ga's by 9% and Zn's by 4%. No value here is corrected for that. In five defects' cells with the usual potentials, a cutoff of 600 eV or four k-points moved an element's in r²SCAN by under 1% on average. No larger cell was tried, and no second code has repeated a film.", "lab_check": "Against seven measured couplings of Zn, Ga and O in crystalline oxides and hydroxides, r²SCAN's median miss was 20%, which misses our bar of 15%, LAK's 20% and HSE06's 18%. r²SCAN's were 20 to 26% too small at three Ga, 43% at the one Zn, and up to 17% too large at three O. With semicore potentials, which we tried afterwards, its median miss was 18%. We found none at In or H, or in a film.", "series": "Quadrupole couplings: oxygen vacancies in amorphous InGaZnO₄ of low density (4.75 g/cm³)", "cell": {"name": "cell 6, site 84", "atoms_with_no_defect": "In24 Ga24 Zn24 O96", "side_Å": 13.84, "film's_density_g/cm³": 4.75}, "charge": "0", "metals_about_the_vacant_site_in_the_perfect_film": "InGa2Zn", "atoms_within_4_Å_of_the_defect_or_described_below,_by_their_numbers_in_this_cell,_xyz_in_Å": "the vacant site: 0.00 0.00 0.00; Ga 35: -0.91 -0.98 0.89; In 14: 1.28 1.27 1.16; Ga 28: 1.57 -0.74 -1.30; O 158: 0.58 0.27 -2.37; Zn 61: -1.91 1.60 0.15; O 115: 2.63 -0.01 0.13; O 81: -0.64 2.05 1.67; O 159: -2.55 0.16 1.31; O 142: 1.33 2.47 -0.72; O 166: 0.88 -2.50 -1.16; Ga 26: 0.20 2.01 -2.14; O 140: -1.81 -2.39 0.03; O 103: -0.62 -1.86 2.54; O 83: -1.51 2.49 -1.54; O 100: 1.72 0.07 2.95; Zn 58: -0.31 -3.65 -0.20; Ga 25: 0.37 -0.91 3.75; In 8: -1.89 1.21 3.22", "about_this_form": ["In r²SCAN this form's highest filled level lies 0.3 to 0.7 eV under the conduction edge. ", "Ga 28 gains under 0.2 e of Bader charge in our DFT code's r²SCAN, or a tenth of the two trapped electrons, so it isn't counted as sharing them."], "nuclei": [{"nucleus": "¹⁷O of atom 158", "is": "the most changed O within 4 Å", "neighbours_(and_how_many_O_each_metal_has)": "Ga at 1.77 Å (4 O), Ga at 1.79 Å (4 O)", "from_the_defect_Å": 2.46, "in_the_perfect_film": "Ga at 1.85 Å (5 O), Ga at 1.85 Å (4 O), Zn at 2.08 Å (4 O)", "moved_from_there_Å": 0.69, "in_the_perfect_film_in_r²SCAN": {"C_Q_MHz": 4.85, "η": 0.57}, "C_Q_MHz": {"r²SCAN": -5.67, "LAK": -5.33, "HSE06": -5.9}, "η": {"r²SCAN": 0.37, "LAK": 0.34, "HSE06": 0.4}}, {"nucleus": "⁷¹Ga of atom 35", "is": "a metal with a share of the trapped electrons", "neighbours": "O at 1.88, 1.89 and 2.04 Å; nearest metal Zn at 2.87 Å", "from_the_defect_Å": 1.6, "in_the_perfect_film": "O at 1.82, 1.83, 1.84 and 1.91 Å; nearest metal Zn at 2.86 Å", "moved_from_there_Å": 0.26, "s_electrons_gained_in_r²SCAN": 0.15, "in_the_perfect_film_in_r²SCAN": {"C_Q_MHz": 16.8, "η": 0.42}, "C_Q_MHz": {"r²SCAN": 23.2, "LAK": -23.9, "HSE06": 24.0}, "η": {"r²SCAN": 0.95, "LAK": 0.99, "HSE06": 0.99}}, {"nucleus": "⁷¹Ga of atom 28", "is": "a metal that gains s electrons but holds little of the trapped ones", "neighbours": "O at 1.77, 1.89, 1.90 and 1.92 Å; nearest metal Ga at 2.70 Å", "from_the_defect_Å": 2.16, "in_the_perfect_film": "O at 1.85, 1.94, 1.96, 1.96 and 2.02 Å; nearest metal Ga at 2.77 Å", "moved_from_there_Å": 0.17, "s_electrons_gained_in_r²SCAN": 0.05, "in_the_perfect_film_in_r²SCAN": {"C_Q_MHz": -10.4, "η": 0.44}, "C_Q_MHz": {"r²SCAN": -25.0, "LAK": -25.0, "HSE06": -25.9}, "η": {"r²SCAN": 0.72, "LAK": 0.73, "HSE06": 0.71}}], "other_atoms_within_4_Å": {"columns": "the atom (and its neighbours), its distance from the defect in Å, C_Q in MHz in the perfect film in r²SCAN, the same here in r²SCAN, LAK and HSE06, and η here in r²SCAN", "rows": ["In 14 (5 O, was 6 O) 2.14 -159 -175 -171 -180 0.69", "Zn 61 (4 O, was 5 O) 2.50 -21.5 -23.3 -23.4 -24.5 0.29", "O 115 (InGa2) 2.63 4.65 5.35 4.90 5.53 0.69", "O 81 (In3Zn) 2.72 1.74 1.80 1.68 1.97 0.68", "O 159 (InGaZn2) 2.87 -2.23 2.67 2.64 2.65 0.47", "O 142 (InGa2) 2.90 5.25 5.69 5.31 5.87 0.15", "O 166 (Ga2Zn) 2.90 5.25 5.68 5.25 5.85 0.46", "Ga 26 (4 O) 2.94 19.7 -15.2 -15.2 -15.8 0.53", "O 140 (Ga2Zn) 2.99 4.87 5.03 4.66 5.15 0.83", "O 103 (InGa2) 3.20 5.54 5.02 4.64 5.25 0.35", "O 83 (InGaZn2) 3.30 2.59 2.45 2.15 2.56 0.48", "O 100 (In2Ga) 3.42 6.22 6.24 5.73 6.51 0.31", "Zn 58 (4 O) 3.67 18.7 16.1 16.3 16.3 0.69", "Ga 25 (4 O) 3.88 10.1 8.7 8.8 9.0 0.70", "In 8 (5 O) 3.92 -224 -189 -185 -195 0.84"]}, "run_times": ["r²SCAN ground state, with core levels and field gradients, in VASP, 2 runs (167 to 168 atoms): 737 to 1,453 s each on 16 vCPUs (Intel Xeon).", "LAK ground state, with core levels and field gradients, in VASP (167 atoms): 1,209 s on 16 vCPUs (AMD EPYC).", "HSE06 ground state, with core levels and field gradients, in VASP (167 atoms): 3,090 s on 16 vCPUs (Intel Xeon)."]}